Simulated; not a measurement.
{"formula": "Bi2OS2", "space_group": "P4/nmm", "property": "point defect", "of": {"defect": "S vacancy", "site": ["S", "2c", 0.25, 0.25, 0.8129]}, "method": {"name": "HSE06 supercell at one k-point, with the atoms held where r²SCAN+rVV10 left them after a search in PBEsol, and corrected for its size", "program": "VASP 6.6.1, with our DFT code for the band gap and the permittivities, and pydefect 0.10.1 for the correction", "known_error": "Seven anion vacancies' levels were 0.5 eV from measured ones on average."}, "notes": ["A shallow level's depth isn't the hybrid's own, since the model takes its mass and permittivity from the study in r²SCAN.", "The remaining notes are on the crystal's structure and ground state.", "The ground state's two gaps alone don't show whether spin–orbit coupling has inverted the bands.", "Without spin–orbit coupling, the gap in r²SCAN+rVV10 of a compound of Pb, Bi or Po can be far wider than the real one, as it is in PbTe and Bi₂Te₃.", "With spin–orbit coupling a gap in r²SCAN+rVV10 is usually too narrow, unless the bands are inverted, so it needn't be nearer the real one than the gap without."], "caution": "Some of these results are doubtful; see the notes after them.", "values": {"host_band_gap_eV": 1.28, "stable_charges": [2, 1, 0], "further_charges_may_be_stable": true, "transition_levels": [{"charges": "+2/+1", "above_valence_band_eV": 1.28, "below_conduction_band_eV": 0.0, "kind": "shallow donor"}, {"charges": "+1/0", "above_valence_band_eV": 1.28, "below_conduction_band_eV": 0.0, "kind": "shallow donor"}]}, "structure": {"origin_choice": 2, "cell": {"a": 3.948, "c": 13.913}, "sites": [["Bi", "2c", 0.25, 0.25, 0.0898], ["Bi", "2c", 0.25, 0.25, 0.6331], ["O", "2a", 0.75, 0.25, 0], ["S", "2c", 0.25, 0.25, 0.3924], ["S", "2c", 0.25, 0.25, 0.8129]], "relaxed_in": "r²SCAN+rVV10", "starting_structure": "a calculated one from the Materials Project"}, "ground_state": {"method": "r²SCAN+rVV10", "program": "our DFT code", "energy_above_hull_meV_per_atom": 0, "magnetic_order": "none"}, "notes_on_the_results": {"notes": ["Charges from +2 to 0 were calculated, in a supercell of 80 atoms whose images lie 11.2 Å apart. There, at one mean-value k-point, away from Γ, VASP relaxed six defect structures with PBEsol, and then, with r²SCAN+rVV10, the best at each charge that the defect held. A relaxation stops, often at its first step in the second functional, once it is predicted to gain under 4 meV more in the first or 8 meV in the second, and that gain is counted. One that runs out of steps may have up to 50 meV left. The size correction (after Kumagai and Oba) uses a static permittivity of 27 to over 200 by axis. Of two sites it is on the one that is lowest at a charge of +2, by 1.16 eV in PBEsol. Its other charges were started only there, and on another site its levels may differ.", "VASP then ran HSE06 on four of the defect's structures and on the perfect cell, with the atoms held. Those are the states that were stable in r²SCAN or might become so, and the hybrid hasn't tested any other charge. The valence-band top is the perfect cell's highest level, moved by r²SCAN's step from its k-point to the true top, and the gap of 1.3 eV is HSE06's by our DFT code. These values leave out spin–orbit coupling, which narrows the ground state's gap by 0.59 eV.", "As the Fermi level rises through the gap, the defect's charge seems to go from +2 to +1, then 0. (+2/+1) is shallow: no deeper state of its electron was found, and a hydrogen-like model with a calculated band mass of 0.28 free-electron masses binds it by under 0.01 eV. (+1/0) is shallow: no deeper state of its electron was found, and a hydrogen-like model with a calculated band mass of 0.28 free-electron masses binds it by under 0.01 eV. No negative state was found to be stable in the gap.", "Counting from the valence-band top, the study from r²SCAN+rVV10's energies, in the same gap, has (+2/+1) at 1.06 eV; (+1/0) unsettled at 1.21 eV. That study's energy at a charge of +1 isn't plain r²SCAN's, whose self-interaction tends to spread a carrier. The trapped electron's energy is taken from its orbital, as calculated in the same structure without that carrier. Not all of that study's levels are settled.", "At a charge of +2, its nearest Bi (at first 2.50 Å away) moves about 0.6 Å outwards.", "No run was made at a negative charge, since the search stops where PBEsol shows no level of the defect's own for more electrons, so such a state isn't ruled out.", "The study in r²SCAN has these doubts, which the hybrid hasn't tested. A separate search, for the crystal's doping limits, found this defect lower, with a formation energy at the valence-band top of 2.17 eV at a charge of −1, though perhaps on another site. So a stable charge or a level may be missing or wrong here."]}, "run_times": {"this_property": ["Our DFT code, r²SCAN single point, 2 runs (10 atoms): 5 s (50 k-points) and 6 s (196 k-points) on 4 vCPUs.", "Our DFT code, r²SCAN single point with band energies, 7 runs (10 atoms): from 5 s (50 k-points, bands at 7 k-points) to 9 s (50 k-points, bands at 10 k-points) on 4 vCPUs, summing to 52 s.", "Our DFT code, HSE06 single point with band energies (10 atoms, 98 k-points, bands at 2 k-points): 31 s on 16 vCPUs (AMD EPYC).", "Our DFT code, r²SCAN DFPT Γ-point phonons, permittivity and Born charges with their ground state (10 atoms, 128 k-points, 672-point k-mesh for the field's response in a reduced basis): 4.5 min on 16 vCPUs (AMD EPYC).", "Our DFT code, r²SCAN DFPT Γ-point phonons with their ground state (10 atoms, 400 k-points): 4.0 min on 16 vCPUs (AMD EPYC).", "pydefect, finite-size charge corrections, 16 runs: 2 to 21 s each on 4 vCPUs (AMD EPYC), summing to 1.9 min.", "Its runs, timed or not, include those on the perfect crystal, and the semilocal search for the defect's structures."]}}